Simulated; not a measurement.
{"formula": "C11H10Cl2N4OZn", "space_group": "Fdd2", "property": "piezoelectric response", "method": {"name": "r²SCAN+rVV10, from the Berry phases and stresses of strained cells, the Born charges and the vibrations at Γ, at 0 K, with the response to a field in r²SCAN", "program": "dft", "known_error": "In our tests of r²SCAN on three crystals like wurtzite, d₃₃ was 2 to 20% from the measured one, and a soft crystal's coefficients, or those whose electrons' and atoms' parts largely cancel, can be much further off."}, "notes": ["The H nuclei's zero-point motion is left out, and can change the response greatly where a hydrogen bond is short or a group of atoms turns easily.", "The coefficients are the independent ones of one domain, in Voigt's notation, with x along a and y in the plane of a and b. e is for a held strain, and d for a free crystal. Both change sign in the inverted crystal.", "The remaining notes are on the crystal's structure and ground state.", "The gap in r²SCAN+rVV10 is typically 20 to 30% too narrow, by our tests."], "caution": "Some of these results are doubtful; see the notes after them.", "values": {"largest_longitudinal_e_C_per_m2": 0.12, "largest_longitudinal_d_pC_per_N": null, "largest_shear_d_pC_per_N": null, "size_of_hydrostatic_d_pC_per_N": 3.8, "largest_longitudinal_g_mV_m_per_N": null, "largest_thickness_coupling_k2_percent": 1.5, "largest_shear_thickness_coupling_k2_percent": 5.8, "largest_clamped_film_e31f_C_per_m2": 0.13, "largest_harvesting_figure_GPa": 0.43, "e_C_per_m2": {"e15": 0.1, "e24": 0.06, "e31": 0.0, "e32": 0.09, "e33": 0.12}, "d_pC_per_N": null, "elastic_constants_GPa": {"C11": 24.3, "C12": 7.3, "C13": 14.7, "C22": 20.4, "C23": 13.2, "C33": 36.1, "C44": 6.9, "C55": 4.4, "C66": 4.4}}, "structure": {"cell": {"a": 9.725, "b": 17.949, "c": 15.838}, "sites": [["Zn", "8a", 0, 0, 0.0029], ["C", "8a", 0, 0, 0.3195], ["C", "16b", 0.0165, 0.3806, 0.0334], ["C", "16b", 0.0312, 0.1881, 0.5616], ["C", "16b", 0.0355, 0.2781, 0.1293], ["C", "16b", 0.0656, 0.1284, 0.8937], ["C", "16b", 0.1254, 0.4142, 0.0753], ["O", "8a", 0, 0, 0.3967], ["N", "16b", 0.1073, 0.4727, 0.7723], ["N", "16b", 0.1097, 0.0611, 0.9192], ["H", "16b", 0.0186, 0.3475, 0.4294], ["H", "16b", 0.0046, 0.2236, 0.1518], ["H", "16b", 0.0311, 0.0919, 0.48], ["H", "16b", 0.0897, 0.4577, 0.7112], ["H", "16b", 0.0866, 0.2182, 0.8058], ["Cl", "16b", 0.1165, 0.172, 0.3247]], "relaxed_in": "r²SCAN+rVV10", "starting_structure": "a measured one from the Crystallography Open Database"}, "ground_state": {"method": "r²SCAN+rVV10", "program": "dft", "energy_above_hull_meV_per_atom": 191, "magnetic_order": "none"}, "notes_on_the_results": {"notes": ["Strain coefficients, for a free crystal, as calculated but too unsure to count: d₁₅ = 23.2, d₂₄ = 8.1, d₃₁ = −2.8, d₃₂ = 3.3 and d₃₃ = 3.3 pC/N.", "The longitudinal e is largest in size along (x, y, z) = (0.47, 0.00, 0.88), at +0.12 C/m². Of that, +0.08 comes from the electrons with the atoms held, and +0.04 from the atoms' shifts.", "A plate's most nearly longitudinal thickness vibration has a coupling k² of up to 1.5%, with the plate's normal along (x, y, z) = (0.66, 0.00, 0.75). Along it, the static permittivity with the cell held is 4.0, and the stiffness against stretching is 28 GPa. A shear thickness vibration's k² is up to 5.8%, with the normal along a. Its motion is along (x, y, z) = (0.00, 0.00, 1.00), with an e of 0.10 C/m² in size and a stiffness at zero field of 4.4 GPa. The static permittivity along that normal is 4.4.", "In a film that its substrate holds in the plane, the transverse coefficient e₃₁,f, which is the charge on its faces for a stretch in the plane, is up to 0.13 C/m² in size, with the film's normal along (x, y, z) = (0.88, 0.00, 0.47). With that normal, e₃₁,f is −0.13 C/m² for a stretch along (x, y, z) = (−0.47, 0.00, 0.88), against −0.01 for one across that. Of the −0.13, −0.16 comes from the electrons with the atoms held, and +0.03 from the atoms' shifts. The harvesting figure e₃₁,f²/ε is up to 0.43 GPa, with the normal along (x, y, z) = (0.87, 0.00, 0.48), where the film's relative permittivity is 4.3.", "The strain coefficients d are too unsure to count one by one, since together they would change by more than a quarter with C₁₁, C₂₂, … C₆₆ each 1 GPa stiffer and the vibrations stiffer by their likely error. Most of that change comes from the elastic constants. So stiffened, the largest longitudinal d would be 6.2 pC/N, a plate's largest voltage coefficient g would be 169 mV m/N and the largest shear coefficient would be 16.1 pC/N. The hydrostatic coefficient, which is the polarisation that an equal pressure on all sides gives, is less sensitive, and is 3.8 pC/N in size. For a field along the polar axis, in whichever sense gives the larger result, the least of the three principal strain coefficients is −2.8 pC/N.", "Those oversensitive figures came out as follows: the largest longitudinal d 8.6 pC/N, a plate's largest g 225.5 mV m/N and the largest shear coefficient 23.2 pC/N.", "The lowest vibration at Γ, at 34 cm⁻¹, is too near zero to tell whether the crystal would distort."]}, "run_times": {"this_property": ["r²SCAN+rVV10 finite-difference Γ-point phonons with their ground state (58 atoms, 16 k-points): 32 min on 16 vCPUs (Intel Xeon).", "r²SCAN DFPT permittivity and Born charges with their ground state (58 atoms, 16 k-points, further k-points of its own for the field's response): 38 s on 16 vCPUs (Intel Xeon).", "r²SCAN+rVV10 single point with Berry-phase polarisation, 7 runs (58 atoms, 3×3×3 k-mesh): 10 to 26 s each on 16 vCPUs, summing to 2.2 min.", "Together these used 9.2 vCPU-hours."]}}